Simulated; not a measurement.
{"step": "AlI2* + NiCl2* → AlClI2* + NiCl*", "face": "NiAl(100)", "about": "Part of a network of reactions for the thermal atomic layer deposition of NiAl on itself. The slab was cut from the crystal at rev-vdW-DF2's lattice (a = 2.881 Å), and is 8.6 Å thick, with its lowest 57% of atoms held and Al outermost. In rev-vdW-DF2 its surface energy is 26% above that of the lowest face that was tried, (110), at chemical potentials midway between those of the film's equilibria with its two neighbouring solids. In rev-vdW-DF2's tests of this slab with Cl, CO and an adatom, a finer k-mesh than the energies' moved an energy of adsorption by up to 0.02 eV (1.4%), a wider cell (where the site was the same) by 0.007 eV (0.4%), and more held layers by 0.03 eV (1.9%), where the percentages are of those energies' mean size.", "method": "Plane-wave PAW DFT in our DFT code. rev-vdW-DF2 made the structures and vibrations, from starts that learned potentials proposed, and r²SCAN+rVV10, optB88-vdW and RPBE are single points on those structures. optB88-vdW is close kin to rev-vdW-DF2, so their agreement shows little, and RPBE has no dispersion, so it binds large fragments too weakly. A star marks what is adsorbed. Each fragment is alone in its cell on a clean face, where a film that grows is crowded and rough. Energies are electronic, with no zero-point energy unless they say so. The slab is Al48Ni36, with its lowest 48 atoms held, in a cell of 1.00 nm² by 27.5 Å, with a dipole correction. Its k-mesh is 2×2 shifted for structures and 3×3 shifted for energies, which are extrapolated from a Gaussian smearing of 0.2 eV. Each energy had a search for lower electronic states. rev-vdW-DF2's also tested for a magnet, and the other methods have spin only where it found one. Wavenumbers are with the slab held still, so by the reduced mass the stretch of a bond to one of its atoms is too low, by up to about half where that atom is much the lighter. Reactants and products are each at their lowest found, and apart, from runs that aren't among those timed here. For a metal complex that any cycle doses, a whole silane, H2, O2, O3 and N2O, that is only among the forms in which it lands from the gas. Atoms count as bonded within 1.22 times the sum of their covalent radii plus 0.1 Å, and hollows of different stacking aren't told apart.", "search": "The learned potential PET-MAD began 36 scans and 80 guesses with the bonds half made, and refined the lowest, which it also tried at 24 other places. Another learned potential climbed from 32 copies of the lowest tops. DFT tried 2 of the lowest paths, and a lower one may exist. Moves between sites and conformers are taken to be faster than the step. One calculator jumped between all these structures, which is the likely cause of any warning on its trajectory's energy.", "known_errors": ["Against 15 barriers of small molecules on Ru, Rh, Ir and NiAl, derived from measurements (three are those of functionals that match molecular beams, one of them RPBE), the mean absolute error was 0.41 eV (46% of the mean size) in rev-vdW-DF2, 0.50 (55%) in r²SCAN+rVV10, 0.35 (39%) in optB88-vdW and 0.16 (18%) in RPBE. On average rev-vdW-DF2 put the 7 from the gas 0.56 eV (77%) too low, the 5 splittings on the surface 0.29 eV (31%) too low and the 3 recombinations 0.28 eV (22%) too high. In rev-vdW-DF2, 29 differences between them of over 0.2 eV (0.87 on average) were 58% off, and 86% had the right sign. So rev-vdW-DF2 missed our pass mark (0.2 eV and 25%, with differences under 50% off and 85% right in sign). RPBE met it. Trends between faces are barely tested. No measured case had a halogen, a precursor or a large ligand, or was on Mo or a silicide.", "In all 26 whole reactions that were checked against tabulated enthalpies (of metal halides, carbonyls and RuO₄), all four methods put the way from the gaseous precursor to the film too far uphill, by a mean 1.6 to 1.9 eV a molecule (47% to 57% of the mean size). Their spread doesn't show this error, and how it's shared among the steps is unknown.", "A random 162 steps were searched again on PET-MAD alone, about three times as hard and from another seed. In rev-vdW-DF2 its top was over 0.1 eV lower (about 14% of a typical barrier) in 24, and that much higher in 11. Only 10 of the lower ones were converged saddles that lead to the products, and those were at most 0.5 eV lower.", "As a test of the program alone, VASP made r²SCAN+rVV10 single points on the same structures for 1099 steps of smaller fragments without spin. Its barriers differed from our DFT code's by a mean 0.004 eV (0.6% of their mean size), and by at most 0.03."], "outcome": "The top is a saddle that was converged on DFT's forces, with a negative curvature along its mode. DFT relaxations from its two sides gave the structures before and after it. Those could stop at 0.05 eV/Å, so either may be a shelf and no true minimum.", "top_above_the_reactants_eV": {"rev-vdW-DF2": 0.41, "r²SCAN+rVV10": 0.34, "optB88-vdW": 0.45, "RPBE": 0.55, "range": "0.21 eV, 48% of their mean size (0.11 eV without RPBE)"}, "rates": {"about": "By transition-state theory, at kT/h over the highest in free energy of the top and the two sides, with no tunnelling, diffusion or count of equivalent paths. Where two fragments meet, a constant is per site, and is to be multiplied by both coverages. The adsorbate's atoms vibrate harmonically on a rigid slab, with imaginary modes and those under 50 cm⁻¹ raised to that, which understates the entropy of what is loosely bound.", "°C": [200, 300, 400], "forward": {"rev-vdW-DF2_zero_point_change_to_the_top_eV": -0.01, "rev-vdW-DF2_prefactor_over_the_top_at_300_°C_per_s": "2.8e+12", "log10_rate_constant_per_s": {"rev-vdW-DF2": [8.1, 8.9, 9.4], "r²SCAN+rVV10": [8.9, 9.5, 10.0], "optB88-vdW": [7.8, 8.6, 9.2], "RPBE": [6.6, 7.7, 8.4], "range": [2.3, 1.8, 1.6], "range_without_RPBE": [1.1, 0.9, 0.8]}}, "backward": {"rev-vdW-DF2_zero_point_change_to_the_top_eV": -0.02, "rev-vdW-DF2_prefactor_over_the_top_at_300_°C_per_s": "3.8e+12", "log10_rate_constant_per_s": {"rev-vdW-DF2": [8.1, 8.9, 9.5], "r²SCAN+rVV10": [8.7, 9.4, 9.9], "optB88-vdW": [7.3, 8.3, 8.9], "RPBE": [4.2, 5.7, 6.8], "range": [4.5, 3.7, 3.1], "range_without_RPBE": [1.4, 1.1, 1.0]}}}, "in_rev-vdW-DF2": {"apart": {"AlI2*": "Al to 2 Al; I to 1 Al (×2)", "NiCl2*": "Ni to 4 Al and 1 Ni; Cl to 1 Al (×2)", "AlClI2*": "Al to 1 Al; I to 1 Al (×2)", "NiCl*": "Ni to 4 Al and 1 Ni; Cl to 1 Al"}, "along_the_path": {"before": {"eV_against_the_top_on_the_structures_mesh": -0.18, "parting_Ni4–Cl5_Å": 2.4, "forming_Al1–Cl5_Å": 3.38, "bonded": "Al to 1 Al; I to 1 Al (×2); Ni to 4 Al and 1 Ni; Cl to 1 Al (×2)"}, "top": {"eV_against_the_top_on_the_structures_mesh": 0.0, "parting_Ni4–Cl5_Å": 2.42, "forming_Al1–Cl5_Å": 2.53, "bonded": "Al to 1 Al; I to 1 Al (×2); Ni to 4 Al and 1 Ni; Cl to 1 Al (×2)"}, "after": {"eV_against_the_top_on_the_structures_mesh": -0.66, "parting_Ni4–Cl5_Å": 3.79, "forming_Al1–Cl5_Å": 2.13, "bonded": "Al to 1 Al; I to 1 Al (×2); Ni to 4 Al and 1 Ni; Cl to 1 Al"}}, "at_the_top": {"bonds_to_the_slab_Å": {"Al1–Al(s)": [2.56], "I2–Al(s)": [2.73], "I3–Al(s)": [2.82], "Ni4–Al(s)": [2.38, 2.4, 2.41, 2.46], "Ni4–Ni(s)": [2.66], "Cl5–Al(s)": [2.69], "Cl6–Al(s)": [2.32]}, "own_bonds_Å": {"Al1–I2": 2.94, "Al1–I3": 2.69, "Al1–Ni4": 2.43, "Al1–Cl5": 2.53, "Ni4–Cl5": 2.42, "Ni4–Cl6": 2.37}, "bader_charge_e": -3.08, "bader_charges_e": {"Al1": 1.0, "I2": -0.69, "I3": -0.72, "Ni4": -1.18, "Cl5": -0.74, "Cl6": -0.74}, "work_function_eV": {"clean": 4.22, "with_it": 4.36}, "d_band_centre_of_the_bonded_atoms_when_clean_eV": -1.98, "largest_move_of_a_slab_atom_Å": 0.15, "wavenumbers_cm-1": "92i 26 35 45 54 66 75 83 94 119 123 142 163 181 193 245 254 313", "structure_Å": "Al1 0.00 0.00 2.36; I2 -2.16 1.95 2.78; I3 -1.46 -2.21 2.78; Ni4 1.99 0.84 1.25; Cl5 2.27 -1.07 2.71; Cl6 1.87 2.93 2.34; Al(s) 0.08 0.46 -0.15; Al(s) -2.31 2.05 0.06; Al(s) -1.49 -1.92 -0.02; Ni(s) 2.11 0.88 -1.41; Al(s) 2.45 -1.14 0.03; Al(s) 4.08 1.25 0.02; Al(s) 1.64 2.89 0.04"}}, "notes_on_the_results": {"doubts": ["The minimum just after the top lies 0.22 eV below the products apart, so the way back from there is that much higher."]}, "run_times": ["a search for a fragment's poses with the learned potential PET-MAD (87 atoms): 343 s on 16 vCPUs (AMD EPYC).", "a search for a step's saddles with the learned potential PET-MAD (90 atoms): 2,542 s on 16 vCPUs (AMD EPYC).", "rev-vdW-DF2 search for a saddle and its ends in our DFT code, with the learned potential PET-MAD choosing the steps (90 atoms): 618 s on 16 vCPUs (AMD EPYC).", "rev-vdW-DF2 relaxation of a slab in our DFT code (84 atoms): 53 s on 16 vCPUs (Intel Xeon).", "rev-vdW-DF2 single point on a slab in our DFT code, with a search for lower electronic states, 3 runs (84 to 90 atoms): 37 to 685 s each on 16 vCPUs (AMD EPYC, Intel Xeon).", "r²SCAN+rVV10 single point on a slab in our DFT code, with a search for lower electronic states, 2 runs (84 to 90 atoms): 130 to 402 s each on 16 vCPUs (AMD EPYC, Intel Xeon).", "optB88-vdW single point on a slab in our DFT code, with a search for lower electronic states, 2 runs (84 to 90 atoms): 52 to 73 s each on 16 vCPUs (AMD EPYC, Intel Xeon).", "RPBE single point on a slab in our DFT code, with a search for lower electronic states, 2 runs (84 to 90 atoms): 44 to 48 s each on 16 vCPUs (AMD EPYC, Intel Xeon).", "searches for saddles and their ends with a learned potential, and not DFT (90 atoms): 17 s on one shared H100.", "rev-vdW-DF2 force constants of an adsorbate by finite differences in our DFT code (90 atoms): 880 s on 16 vCPUs (Intel Xeon)."]}